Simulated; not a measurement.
{"formula": "ZrV6P4", "space_group": "P-6m2", "property": "electric field gradients and quadrupole couplings", "method": {"name": "r²SCAN", "program": "dft", "known_error": "In our tests on 74 crystals, none a known magnet or with a U, 83 quadrupole couplings lay typically 10% from the measured ones, but small ones can be far off, and in four salts with nearly degenerate d orbitals Fe's Mössbauer splittings were mostly 1.6 to 3 times too large."}, "notes": ["The gradients are for atoms at rest. Vzz is the tensor's principal value of largest size. A coupling is the size of eQVzz/h, for the isotope's tabulated quadrupole moment Q (Stone, IAEA, INDC(NDS)-0833, 2021). A site's number counts its element's sites in the structure's order.", "The gradients are those of the magnetic state, whose order, uneven filling of the orbitals or slight distortion can give a site a gradient or an asymmetry that the structure's symmetry forbids. Where it makes a site's atoms differ, the largest is given. An NQR line leaves out the hyperfine field of that order, which would split it.", "The remaining notes are on the crystal's structure and ground state.", "r²SCAN can give a metal moments that are too large, or that the real one lacks, and can choose the wrong order."], "caution": "Some of these results are doubtful; see the notes after them.", "values": {"sites": {"Zr": {"Vzz_1e21_V_per_m2": -1.72, "asymmetry": 0.0, "isotope": "91Zr", "quadrupole_coupling_size_MHz": 7.31, "highest_NQR_line_MHz": 2.19}, "V1": {"Vzz_1e21_V_per_m2": -4.34, "asymmetry": 0.31, "Vzz_axis": "at right angles to c (towards a neighbouring P)", "isotope": "51V", "quadrupole_coupling_size_MHz": 5.45, "highest_NQR_line_MHz": 1.16}, "V2": {"Vzz_1e21_V_per_m2": 2.44, "asymmetry": 0.26, "Vzz_axis": "along c", "isotope": "51V", "quadrupole_coupling_size_MHz": 3.06, "highest_NQR_line_MHz": 0.652}, "P1": {"Vzz_1e21_V_per_m2": -1.58, "asymmetry": 0.0}, "P2": {"Vzz_1e21_V_per_m2": -1.58, "asymmetry": 0.68}}}, "structure": {"cell": {"a": 7.257, "c": 3.286}, "sites": [["Zr", "1a", 0, 0, 0], ["V", "3j", 0.5323, 0.4677, 0], ["V", "3k", 0.2019, 0.7981, 0.5], ["P", "1c", "1/3", "2/3", 0], ["P", "3k", 0.819, 0.181, 0.5]], "relaxed_in": "r²SCAN", "starting_structure": "a calculated one, made by putting other elements into a structure from the Materials Project or the Crystallography Open Database and relaxing it with the learned potential PET-OMat"}, "ground_state": {"method": "r²SCAN", "program": "dft", "energy_above_hull_meV_per_atom": 48, "magnetic_order": "ferrimagnetic"}, "notes_on_the_results": {"notes": ["By Löwdin's projections, V1's d orbitals hold 4.06 electrons, and dxy + dx²−y² − (dxz + dyz)/2 − dz² is −0.23, with z along the axis of Vzz; V2's d orbitals hold 4.13 electrons, and dxy + dx²−y² − (dxz + dyz)/2 − dz² is +0.06, with z along the axis of Vzz. These counts move charge from anions to cations, so they compare only between sites with like neighbours, and to about 0.03 electron. A positive imbalance makes Vzz more positive, but uneven p orbitals, which aren't counted, often outweigh it.", "At Zr, P1 and P2, a coarser mesh of k-points may change the gradient by up to a quarter, or by 0.04 × 10²¹ V/m² where it is small."]}, "run_times": {"this_property": ["r²SCAN single point with electric field gradients, 2 runs (11 atoms, spin-polarised): 24 s (735 k-points) and 54 s (1,539 k-points) on 16 vCPUs (AMD EPYC).", "r²SCAN single point (11 atoms, 735 k-points, spin-polarised): 33 s on 16 vCPUs (AMD EPYC).", "Together these used 30 vCPU-minutes."]}}